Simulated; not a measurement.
{"formula": "LaCuSb2", "space_group": "P4/nmm", "property": "Mössbauer parameters", "of": {"nucleus": "121Sb"}, "method": {"name": "r²SCAN+rVV10", "program": "dft", "known_error": "In our tests its isomer shifts missed 16 measured ones by 0.5 mm/s on average, and its quadrupole couplings missed 83 measured ones of various elements, three of them Sb's, by 10% in the median."}, "notes": ["The parameters are for atoms at rest. The coupling is eQVzz, for a tabulated quadrupole moment Q of −543 mb (Stone, IAEA, INDC(NDS)-0833, 2021). A site's number counts its element's sites in the structure's order.", "The isomer shift is against InSb, from the density at the nucleus by a straight line that is fitted to measured shifts. In our tests that line put InSb itself at +0.47 mm/s, and not at zero. How well it ranks similar crystals hasn't been tested.", "Spin–orbit coupling is left out, which can move the gradients at and beside Sb. In our tests it moved some heavy elements' by next to nothing, and Bi's in Bi₂Se₃ by over half."], "caution": "Some of these results are doubtful; see the notes after them.", "structure": {"origin_choice": 2, "cell": {"a": 4.365, "c": 10.387}, "sites": [["La", "2c", 0.25, 0.25, 0.2501], ["Cu", "2a", 0.75, 0.25, 0], ["Sb", "2b", 0.75, 0.25, 0.5], ["Sb", "2c", 0.25, 0.25, 0.856]], "relaxed_in": "r²SCAN+rVV10", "starting_structure": "a calculated one from the Materials Project"}, "values": {"sites": {"Sb1": {"isomer_shift_mm_per_s": -1.06, "quadrupole_coupling_mm_per_s": 18.24, "Vzz_1e21_V_per_m2": -41.6, "asymmetry": 0, "Vzz_axis": "along c"}, "Sb2": {"isomer_shift_mm_per_s": 1.43, "quadrupole_coupling_mm_per_s": -1.37, "Vzz_1e21_V_per_m2": 3.11, "asymmetry": 0, "Vzz_axis": "along c"}}, "mean_isomer_shift_mm_per_s": 0.18}, "ground_state": {"method": "r²SCAN+rVV10", "program": "dft", "energy_above_hull_meV_per_atom": 0, "magnetic_order": "none"}, "notes_on_the_results": {"notes": ["At Sb2, a coarser mesh of k-points changes the quadrupole coupling by 0.21 mm/s.", "By Löwdin's projections, Sb1's valence shell holds 1.66 s and 3.38 p electrons, of which the p orbital along the axis of Vzz holds 1.39 electrons, and the two across it 1.00 each on average; Sb2's valence shell holds 1.57 s and 3.94 p electrons, of which the p orbital along the axis of Vzz holds 1.33 electrons, and the two across it 1.31 each on average. These counts move charge from anions to cations, so they compare only between sites with like neighbours, and to about 0.03 electron. They can explain a change of tens of percent in a gradient, but no smaller one. In a few test crystals an s electron was worth about −19 mm/s of shift, and a p electron +1."]}, "run_times": {"this_property": ["r²SCAN+rVV10 single point with electric field gradients, 2 runs (8 atoms): 8 s (968 k-points) and 18 s (1,960 k-points) on 16 vCPUs.", "r²SCAN+rVV10 single point (8 atoms, 432 k-points): 22 s on 4 vCPUs (AMD EPYC).", "Together these used 8.4 vCPU-minutes."]}}